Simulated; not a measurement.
{"formula": "CaZnGe2O6", "space_group": "C2/c", "property": "orbital make-up of the electronic states", "method": {"name": "r²SCAN, with Löwdin's projections of the states", "program": "our DFT code", "known_error": "In our tests on 61 crystals, our DFT code and VASP agreed within 0.05 eV on a centre and 1 point on a share nine times in ten, but another choice of orbitals often changes a share by 10 to 60% of itself, and typically moves a centre by 0.1 eV, or by 0.3 for an early metal's d and 0.7 for a metal's p."}, "notes": ["Our DFT code projects the states on free atoms' orbitals, made orthogonal by Löwdin's method, and our own script averages over energy, so counts and shares are approximate.", "A shell's centre is the mean energy of the middle 80% of its filled states, over all its element's atoms, and its marks are the means around their 10% and 90% points. Its count includes its share of the bonds, so a formally empty shell has one too.", "What a shell has below the lowest energy that is counted, as in the 2s bands of N, O and F, is left out, so its count can be short.", "In our tests against measurement (in arXiv:1505.05245 and arXiv:2007.11150), r²SCAN put the d states of Zn and Cd 1.6 to 3.2 eV too high.", "Energies are from the valence-band top, and states are counted down to −12 eV, or −17 for Zn 3d and Ge 4s. A shell may have gaps between its marks, so its centre is a mean and needn't be a level. Weight in a distant band can pull a mark far out, and the centre too.", "The shares of the highest filled and the lowest empty state are means over any states that are degenerate with them. Those within 0.3 eV can differ, since a flatter band nearby can outweigh that state.", "The empty d shell of Ca is projected on for the shares, and not for the counts.", "The d shell of Ca is wide enough to take in part of the neighbours' states, so its weight in the filled states can be too high.", "The remaining notes are on the crystal's structure and ground state.", "A crystal with this formula and space group has been made, but this one began from another, predicted structure, and needn't have the same arrangement of atoms.", "The gap in r²SCAN is typically 20 to 30% too narrow, by our tests."], "caution": "Some of these results are doubtful; see the notes after them.", "structure": {"cell": {"a": 10.105, "b": 9.946, "c": 5.667, "beta": 110.44}, "sites": [["Ca", "4e", 0, 0.1075, 0.25], ["Zn", "4e", 0, 0.7719, 0.25], ["Ge", "8f", 0.1907, 0.4185, 0.2034], ["O", "8f", 0.1127, 0.2657, 0.0893], ["O", "8f", 0.1245, 0.0842, 0.6749], ["O", "8f", 0.1369, 0.459, 0.4619]], "relaxed_in": "r²SCAN", "starting_structure": "a calculated one from the Alexandria database"}, "values": {"filled_shells": {"Zn 3d": {"electrons_per_atom": 9.9, "centre_eV": -3.88, "lower_mark_eV": -4.8, "upper_mark_eV": -1.5}, "Ge 4s": {"electrons_per_atom": 0.5, "centre_eV": -7.06, "lower_mark_eV": -8.2, "upper_mark_eV": -4.4}, "Ge 4p": {"electrons_per_atom": 1.0, "centre_eV": -3.74, "lower_mark_eV": -5.6, "upper_mark_eV": -1.7}, "O 2p": {"electrons_per_atom": 5.2, "centre_eV": -1.99, "lower_mark_eV": -5.3, "upper_mark_eV": -0.3}}, "shares_within_0.3_eV_of_the_valence_band_top_percent": {"O 2p": 87, "Zn 3d": 9, "Ca 3d": 1, "Ge 4p": 1, "the rest": 2}, "shares_within_0.3_eV_of_the_conduction_band_bottom_percent": {"Ge 4s": 23, "O 2p": 11, "Ge 4p": 2, "the rest": 63}, "shares_of_the_highest_filled_state_percent": {"O 2p": 93, "Zn 3d": 5, "the rest": 1}, "shares_of_the_lowest_empty_state_percent": {"Ge 4s": 23, "O 2p": 8, "Ge 4p": 2, "the rest": 66}}, "ground_state": {"method": "r²SCAN", "program": "our DFT code", "energy_above_hull_meV_per_atom": 35, "magnetic_order": "none"}, "notes_on_the_results": {"notes": ["The rest of the states lies in shells that aren't named, such as most elements' outer s, or in no orbital, as between the atoms. At the conduction-band bottom it is so large that the named shells are a poor description. Most metals' empty p shells aren't projected on, so their neighbours' counts and shares take in part of that weight.", "The remaining notes are on the crystal's structure and ground state.", "Another structure of this formula, a measured one (COD 2014615) in space group C2/c too but with its atoms arranged differently, lies 25 meV per atom below the crystal."]}, "run_times": {"this_property": ["Our DFT code, r²SCAN single point with density of states, 2 runs (20 atoms, 80 k-points, 704-point k-mesh for the density of states): 36 to 37 s each on 16 vCPUs (AMD EPYC).", "Of these, the runs added for the analysis of the shells (methods run: r²SCAN) used 9.6 vCPU-minutes.", "Of these, the runs added for the analysis of the band edges (methods run: r²SCAN) used 9.9 vCPU-minutes.", "A calculation may also rest on runs that weren't added for it."]}}